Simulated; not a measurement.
{"formula": "Sc4Bi2SbAs", "space_group": "P2/m", "property": "Bader charges", "method": {"name": "r²SCAN+rVV10, with Bader's analysis of the density", "program": "our DFT code", "known_error": "In our tests on over 100 crystals, our DFT code's and VASP's mean charges of an element differed by 0.01 e in the median, and by about 0.3 e at most, in perchlorates, where our DFT code's match a calculation with all the electrons."}, "notes": ["Sites are numbered by element in the order of the structure's list, and are given only where an element's atoms differ by 0.05 e or more.", "A Bader charge is not an oxidation state: in a salt it's usually smaller, and in an alloy it also counts how the atoms share the space.", "Our own script averages the atoms' charges, and gives any maximum of the density on a bond between two like atoms of a non-metal or metalloid to those atoms.", "Electrons between the atoms, as in an electride, count as an atom's unless the density has a maximum there.", "The values leave out spin–orbit coupling."], "structure": {"cell": {"a": 7.12, "b": 4.097, "c": 7.163, "beta": 109.25}, "sites": [["Sc", "2m", 0.2559, 0, 0.7356], ["Sc", "2n", 0.2664, 0.5, 0.2704], ["Bi", "1a", 0, 0, 0], ["Bi", "1e", 0.5, 0.5, 0], ["Sb", "1f", 0, 0.5, 0.5], ["As", "1g", 0.5, 0, 0.5]], "relaxed_in": "r²SCAN+rVV10", "starting_structure": "a calculated one from the Alexandria database"}, "values": {"mean_charges_e": {"Sc": 1.58, "Bi": -1.46, "Sb": -1.62, "As": -1.78}, "charges_of_unlike_sites_e": {"Bi1": -1.43, "Bi2": -1.5}, "mean_basin_volumes_Å3": {"Sc": 12.2, "Bi": 39.0, "Sb": 37.5, "As": 33.1}}, "ground_state": {"method": "r²SCAN+rVV10", "program": "our DFT code", "energy_above_hull_meV_per_atom": 32, "magnetic_order": "none"}, "run_times": {"this_property": ["Our DFT code, r²SCAN+rVV10 single point with Bader charges (8 atoms, 420 k-points): 17 s on 16 vCPUs (AMD EPYC)."]}}